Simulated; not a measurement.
{"formula": "KGeH3", "space_group": "P2_1/m", "property": "doping limits", "method": {"name": "r²SCAN supercells of the charged native defects, at one k-point, corrected for their size, and set against HSE06's band edges", "program": "VASP 6.6.1, with our DFT code for the band edges and the permittivity, and pydefect 0.10.1 for the correction", "known_error": "Where two crystals' limits differed by 0.75 eV or more, the one with the lower value had reached the higher measured carrier density in 26 of 26 p-type pairs, mostly against three oxides, and 36 of 47 n-type ones, and in wide gaps the limits can be too hopeful by 0.7 eV or more."}, "notes": ["The limits are from vacancies of K, Ge and H; interstitial K, Ge and H; the antisites K on H, Ge on H, Ge on K, H on Ge and K on Ge. Net charges are in brackets, with any spin. With its electrons paired, each is taken at its usual charges, or, if it has none, at growing charges of both signs, up to one that is too great for it, and beyond 4 only as far as its ions' full charges lead. Unpaired electrons are tried where one of those states has a level for them. A listed state needn't be the defect's stable one anywhere in the gap, and at a high charge may include carriers that the host traps beside it. The supercell has 60 atoms, and its images lie 10.7 Å apart. There, at one mean-value k-point, away from Γ, VASP relaxed 49 defect structures with PBEsol, and then, with r²SCAN, each defect's best at each charge that it held. A relaxation stops, often at its first step in the second functional, once it is predicted to gain under 4 meV more in the first or 8 meV in the second, and that gain is counted. One that runs out of steps may have up to 50 meV left. The size correction (after Kumagai and Oba) uses a static permittivity of 5.8 to 7.5 by axis.", "A limit is the Fermi level at which the first of these native defects costs nothing, and says nothing of whether a dopant dissolves or is shallow.", "The remaining notes are on the crystal's structure and ground state.", "The gap in r²SCAN is typically 20 to 30% too narrow, by our tests."], "caution": "Some of these results are doubtful; see the notes after them.", "structure": {"cell": {"a": 4.789, "b": 5.369, "c": 6.956, "beta": 110.13}, "sites": [["K", "2e", 0.1412, 0.25, 0.2529], ["Ge", "2e", 0.3817, 0.25, 0.8195], ["H", "2e", 0.7221, 0.25, 0.8363], ["H", "4f", 0.3018, 0.0346, 0.649]], "relaxed_in": "r²SCAN", "starting_structure": "a calculated one, made by putting other elements into a structure from the Materials Project or the Crystallography Open Database and relaxing it with the learned potential PET-OMat"}, "values": {"host_band_gap_eV": 3.11, "p_type_limit_above_valence_band_eV": null, "n_type_limit_below_conduction_band_eV": 0.16, "growth_for_these_limits": "the one that needs the least gas"}, "ground_state": {"method": "r²SCAN", "program": "our DFT code", "energy_above_hull_meV_per_atom": 0, "magnetic_order": "none"}, "notes_on_the_results": {"notes": ["Aligned by the mean electrostatic potential, HSE06's valence-band top lies 0.22 eV below r²SCAN's, and its conduction-band bottom 0.28 eV above r²SCAN's, whose gap is 2.61 eV with the supercell's settings. The chemical potentials are bounded by the crystal's competing phases, calculated in our DFT code with r²SCAN at 0 K, and by H₂ at 1000 K and 1 bar, with free energies from CODATA and the NIST-JANAF tables. Any lower form of its own formula is ignored.", "p-type limit: not settled, since the whole cell rearranged around one form of the H vacancy (+), one form of interstitial H (+), interstitial Ge (4+), interstitial Ge (2+), one form of K on H (2+), K on H (4+), Ge on H (3+) and Ge on K (3+), which might pin first. The structures that did settle put it at 0.46 eV or more, counted from the valence-band top into the gap. With the Fermi level at that value, interstitial K (+) costs nothing. This is with chemical potentials, counted from the elements at 0 K, of −0.62 eV for K, 0.00 eV for Ge and −0.10 eV for H, in equilibrium with elemental Ge and solid KGeH (structure by analogy). By these energies the crystal can't form from H₂ at 1000 K and 1 bar (−0.71 eV for H), so the growth that needs the least of that gas is taken, whether or not it is the best. For p-type doping it is usually the worst. The limit depends on how stable solid KGeH really is, for which only a predicted structure was used.", "In that growth, with the Fermi level at the valence-band top, the formation energies, in the order in which the donors would pin it, are −0.46 eV for interstitial K (+), −0.38 eV for interstitial H (+), 0.00 eV for the H vacancy (+), 0.01 eV for K on H (2+), 0.52 eV for Ge on H (2+, spin 1/2), 0.32 eV for K on H (+, spin 1/2), 0.77 eV for Ge on H (+) and 1.63 eV for Ge on K (+). For a lower form of Ge on H (+) and a lower form of Ge on K (+) there is only a rough estimate from PBEsol, by which each would pin the Fermi level later. Interstitial K (+) has 9 H at 2.48 to 2.84 Å, and 4 H atoms have moved 0.9 to 1.1 Å off their sites.", "n-type limit: 0.16 eV, counted from the conduction-band bottom into the gap. With the Fermi level there, the H vacancy (−) costs nothing. This is in the same growth. The limit depends on how stable solid KGeH really is, for which only a predicted structure was used.", "In that growth, with the Fermi level at the conduction-band bottom, the formation energies, in the order in which the acceptors would pin it, are −0.16 eV for the H vacancy (−), −0.07 eV for the K vacancy (−), 0.22 eV for interstitial H (−), 0.95 eV for the Ge vacancy (2−), 1.65 eV for Ge on H (2−, spin 1/2), 2.52 eV for Ge on H (3−), 0.90 eV for H on Ge (−), 1.02 eV for Ge on H (−), 1.25 eV for K on Ge (−) and 2.13 eV for the Ge vacancy (−, spin 1/2). Where a defect costs more at a greater charge, by these energies it never takes that charge with the Fermi level in the gap. For a lower form of Ge on H (3−) there is only a rough estimate from PBEsol, by which it would pin the Fermi level later. Around the H vacancy (−), its nearest Ge (at first 1.61 Å away) moves about 0.2 Å inwards.", "HSE06 often falls short in a gap this wide. DD-RSH-CAM, a hybrid whose exact exchange follows the crystal's screening in r²SCAN, puts the band edges 4.1 eV apart, by our DFT code and without spin–orbit coupling. With its edges in place of HSE06's, the same defects would give an n-type limit of 0.62 eV. In our tests on four oxides and nitrides, published n-type limits lay within about 0.2 eV of DD-RSH-CAM's, and three p-type ones between the two hybrids'.", "K on H (2−) and K on H (−) are left out, since each doesn't hold that charge here, and gives electrons to the conduction band or to distant atoms. Whether a defect holds a charge was tested only in PBEsol or r²SCAN, so a state that is left out might be held with the Fermi level between r²SCAN's band edge and HSE06's. The n-type limit lies beyond r²SCAN's own band edge, so such a state could pin the Fermi level sooner.", "Another form of this crystal is 3 meV per atom lower, so this one may be unstable to a distortion that this supercell can't hold."]}, "run_times": {"this_property": ["Our DFT code, r²SCAN single point, 2 runs (10 atoms): 7 s (60 k-points) and 13 s (216 k-points) on 4 vCPUs (Intel Xeon).", "Our DFT code, HSE06 single point (10 atoms, 60 k-points): 35 s on 16 vCPUs (Intel Xeon).", "Our DFT code, r²SCAN single point with band energies (10 atoms, 126 k-points, bands at 4 k-points): 11 s on 4 vCPUs (Intel Xeon).", "Our DFT code, r²SCAN DFPT Γ-point phonons, permittivity and Born charges with their ground state (10 atoms, 90 k-points, further k-points of its own for the field's response): 31 s on 16 vCPUs (Intel Xeon).", "pydefect, finite-size charge corrections, 67 runs: 2 to 3 s each on 4 vCPUs, summing to 2.3 min.", "Our DFT code, r²SCAN DFPT permittivity and Born charges with their ground state (10 atoms, 90 k-points, further k-points of its own for the field's response): 11 s on 16 vCPUs (Intel Xeon).", "Our DFT code, RPA@r²SCAN dielectric matrix at one q-point with its ground state (10 atoms, 4 k-points, 700 empty bands, 150 eV screening cutoff): 10 s on 16 vCPUs (Intel Xeon).", "Our DFT code, DD-RSH-CAM single point (10 atoms, 60 k-points): 32 s on 16 vCPUs (Intel Xeon).", "Its runs, timed or not, include those on the perfect crystal, and any on an element, but not those behind its hull of competing phases."]}}